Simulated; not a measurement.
{"formula": "CdInAsS", "space_group": "R3m", "property": "point defect", "of": {"defect": "Tb on Cd's site"}, "method": {"name": "r²SCAN+rVV10 supercell at one k-point, searched from several starting structures in PBEsol, corrected for its size, and set against HSE06's band edges, with the 4f electrons of Tb held in the core, as many as Tb³⁺ has", "program": "VASP 6.6.1, with our DFT code for the band edges and the permittivity, and pydefect 0.10.1 for the correction", "known_error": "This sort of defect wasn't checked systematically, but donors' levels deeper than 0.1 eV were 0.4 eV from measured ones on average, and anion vacancies' 0.6 eV; any level at which the 4f shell of Tb gains or loses an electron is missing, and so is any charge that needs one; formation energies were 0.5 eV off for Schottky and Frenkel pairs, nearly all in halides, and a like calculation of neutral oxygen vacancies was 0.8 eV off."}, "notes": ["Charges from +1 to −1 were calculated, in a supercell of 48 atoms whose images lie 11.2 Å apart. There, at one mean-value k-point, away from Γ, VASP relaxed nine defect structures with PBEsol, and then, with r²SCAN+rVV10, the best at each charge that the defect held. A relaxation stops, often at its first step in the second functional, once it is predicted to gain under 4 meV more in the first or 8 meV in the second, and that gain is counted. One that runs out of steps may have up to 50 meV left. The size correction (after Kumagai and Oba) uses a static permittivity of 11.4 to 12.4 by axis.", "Only the nearest neighbours are listed, so longer bonds may be left out."], "caution": "Some of these results are doubtful; see the notes after them.", "values": {"host_band_gap_eV": 0.91, "stable_charges": [1, 0], "transition_levels": [{"charges": "+1/0", "above_valence_band_eV": 0.91, "below_conduction_band_eV": 0.01, "kind": "shallow donor"}], "formation_energy_with_fermi_level_at_valence_band_top_eV": {"+1": 0.66, "0": 1.57}, "formation_energy_with_fermi_level_in_mid_gap_eV": 1.12, "growth_for_these_energies": {"favours_the_defect": "most", "chemical_potentials_from_elements_at_0_K_eV": {"Tb": -3.76, "Cd": 0.0}, "in_equilibrium_with": ["the phases into which the crystal would decompose, in its place", "elemental Cd", "solid CdS from the Materials Project", "solid Tb₂S₃ from the Materials Project"]}}, "structure": {"cell": {"a": 4.232, "c": 20.628}, "sites": [["Cd", "3a", 0, 0, 0], ["In", "3a", 0, 0, 0.4981], ["As", "3a", 0, 0, 0.8733], ["S", "3a", 0, 0, 0.3753]], "relaxed_in": "r²SCAN+rVV10", "starting_structure": "a calculated one, made by putting other elements into a structure from the Materials Project or the Crystallography Open Database and relaxing it with the learned potential PET-OMat"}, "ground_state": {"method": "r²SCAN+rVV10", "program": "our DFT code", "energy_above_hull_meV_per_atom": 20, "magnetic_order": "none"}, "notes_on_the_results": {"notes": ["Aligned by the mean electrostatic potential, HSE06's valence-band top lies 0.19 eV below r²SCAN+rVV10's, and its conduction-band bottom 0.21 eV above r²SCAN+rVV10's, whose gap is 0.52 eV with the supercell's settings. Unless it is said below, a deep level stays put while those edges move, so its depth changes by that edge's shift.", "The level (+1/0) is shallow: no deeper state of its electron was found by a search that began in PBEsol, and a hydrogen-like model with a calculated band mass of 0.089 free-electron masses binds it by under 0.01 eV.", "At a charge of +1, it has 3 S at 2.64 Å and 1 As at 2.78 Å, where Cd had 3 S at 2.59 Å and 1 As at 2.61 Å.", "These energies put the crystal 20 meV per atom above its competing phases of other formulas, which is within the functional's error, so it is taken as level with them, which narrows the chemical potentials' range or fixes them.", "The 4f electrons of Tb are held in the core, so any band edge, level or trapping that they would bring is left out. At a charge of −1 the extra electrons spread widely from each of the search's usual starting structures that settled in PBEsol, whose conduction band lies too low. So three distorted starting structures were relaxed again at a k-point where that band lies 0.61 eV higher. The lowest structure that kept those electrons localised was relaxed in r²SCAN+rVV10 at the usual k-point, and kept them there too.", "With the Fermi level at the valence-band top, the formation energy is 4.39 eV at a charge of −1. By these runs that charge is never stable, and in a larger cell the defect may not keep it.", "The remaining notes are on the crystal's structure and ground state.", "At its size, the gap in r²SCAN+rVV10 is typically 20 to 40% too narrow, by our tests, and can be under half the real one."]}, "run_times": {"this_property": ["Our DFT code, r²SCAN single point, 2 runs (4 atoms): 3 s (108 k-points) and 4 s (392 k-points) on 4 vCPUs.", "Our DFT code, r²SCAN single point with band energies, 4 runs (4 atoms, 242 k-points): from 5 s (bands at 19 k-points) to 9 s (bands at 150 k-points) on 4 vCPUs (Intel Xeon), summing to 28 s.", "Our DFT code, HSE06 single point with band energies (4 atoms, 196 k-points, bands at 1 k-point): 35 s on 16 vCPUs (AMD EPYC).", "Our DFT code, r²SCAN single point with band energies (4 atoms, 196 k-points, bands at 4 k-points): 7 s on 4 vCPUs (AMD EPYC).", "Our DFT code, r²SCAN DFPT Γ-point phonons, permittivity and Born charges with their ground state (4 atoms, 392 k-points, further k-points of its own for the field's response): 40 s on 16 vCPUs (AMD EPYC).", "pydefect, finite-size charge corrections, 9 runs: 2 to 3 s each on 4 vCPUs (AMD EPYC), summing to 20 s.", "Its runs, timed or not, include those on the perfect crystal, and any on an element, but not those behind its hull of competing phases."]}}